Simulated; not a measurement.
{"formula": "BaMo(BO3)2", "space_group": "P-1", "property": "infrared spectrum", "method": {"name": "r²SCAN+U (U = 2.7 eV on Mo), from the harmonic vibrations at Γ and the Born charges, with those charges from Berry phases, and with the electronic permittivity in HSE06", "program": "dft", "known_error": "In our tests of r²SCAN on 200 measured infrared and Raman lines of 41 crystals, half of the frequencies were within 1.6% and nine in ten within 7%, soft ones worst, but no intensity was compared with a measurement; none of those tests was on a magnet."}, "notes": ["In our tests HSE06's electronic permittivity was 5% below the measured one in MnO, and 7 to 25% below PBEsol+U's in four oxides.", "By symmetry, the optical modes are 12Ag, seen in Raman spectra alone; and 15Au, seen in infrared spectra alone.", "Only a few kinds of bond are examined in naming a mode's motion, so it may also stretch others.", "The lines are at their harmonic, transverse frequencies. Stability away from Γ wasn't calculated. Intensities are areas, averaged over directions and for a mole of the formula as it's written. A relative one has the largest as 100, and is null where symmetry forbids the line. Only the main shares of the kinetic energy are given.", "The remaining notes are on the crystal's structure and ground state.", "The gap in r²SCAN+U may be too narrow, but a U on Mo or W can also open a gap in a crystal that is really a metal.", "r²SCAN+U can choose the wrong magnetic order, or give one to a crystal that really has none.", "With a U, an order of the d orbitals can distort a crystal far more than it really does."], "caution": "Some of these results are doubtful; see the notes after them.", "values": {"infrared_active_lines": 15, "strongest_line_cm-1": 1174, "its_intensity_km_per_mol": 4084, "total_intensity_km_per_mol": 11914, "highest_polar_longitudinal_frequency_cm-1": 1427, "lines": [{"frequency_cm-1": 93, "symmetry": "Au", "relative_intensity": 3, "raman_active": false, "kinetic_energy": "Ba 50%, O 38%"}, {"frequency_cm-1": 96, "symmetry": "Au", "relative_intensity": 2, "raman_active": false, "kinetic_energy": "Ba 57%, O 23%, Mo 17%"}, {"frequency_cm-1": 100, "symmetry": "Au", "relative_intensity": 2, "raman_active": false, "kinetic_energy": "Ba 58%, O 22%, Mo 16%"}, {"frequency_cm-1": 137, "symmetry": "Ag", "relative_intensity": null, "raman_active": true, "kinetic_energy": "O 91%", "motion": "shifts BO₃ groups"}, {"frequency_cm-1": 154, "symmetry": "Ag", "relative_intensity": null, "raman_active": true, "kinetic_energy": "O 91%", "motion": "shifts BO₃ groups"}, {"frequency_cm-1": 160, "symmetry": "Ag", "relative_intensity": null, "raman_active": true, "kinetic_energy": "O 96%", "motion": "turns BO₃ groups"}, {"frequency_cm-1": 211, "symmetry": "Au", "relative_intensity": 1, "raman_active": false, "kinetic_energy": "O 74%", "motion": "turns BO₃ groups"}, {"frequency_cm-1": 228, "symmetry": "Au", "relative_intensity": 0, "raman_active": false, "kinetic_energy": "O 84%", "motion": "turns BO₃ groups"}, {"frequency_cm-1": 240, "symmetry": "Au", "relative_intensity": 5, "raman_active": false, "kinetic_energy": "O 74%, Mo 24%", "motion": "turns BO₃ groups"}, {"frequency_cm-1": 344, "symmetry": "Au", "relative_intensity": 25, "raman_active": false, "kinetic_energy": "O 53%, Mo 43%"}, {"frequency_cm-1": 354, "symmetry": "Ag", "relative_intensity": null, "raman_active": true, "kinetic_energy": "O 94%"}, {"frequency_cm-1": 363, "symmetry": "Au", "relative_intensity": 26, "raman_active": false, "kinetic_energy": "O 67%, Mo 29%"}, {"frequency_cm-1": 371, "symmetry": "Ag", "relative_intensity": null, "raman_active": true, "kinetic_energy": "O 86%"}, {"frequency_cm-1": 378, "symmetry": "Au", "relative_intensity": 11, "raman_active": false, "kinetic_energy": "Mo 47%, O 41%", "motion": "stretches Mo–O"}, {"frequency_cm-1": 406, "symmetry": "Ag", "relative_intensity": null, "raman_active": true, "kinetic_energy": "O 85%", "motion": "shifts BO₃ groups"}, {"frequency_cm-1": 592, "symmetry": "Ag", "relative_intensity": null, "raman_active": true, "kinetic_energy": "O 87%", "motion": "bends BO₃ groups"}, {"frequency_cm-1": 603, "symmetry": "Au", "relative_intensity": 5, "raman_active": false, "kinetic_energy": "O 85%", "motion": "bends BO₃ groups"}, {"frequency_cm-1": 622, "symmetry": "Au", "relative_intensity": 3, "raman_active": false, "kinetic_energy": "O 86%", "motion": "bends BO₃ groups"}, {"frequency_cm-1": 633, "symmetry": "Ag", "relative_intensity": null, "raman_active": true, "kinetic_energy": "O 87%", "motion": "bends BO₃ groups"}, {"frequency_cm-1": 725, "symmetry": "Au", "relative_intensity": 9, "raman_active": false, "kinetic_energy": "B 76%, O 23%", "motion": "bends BO₃ groups"}, {"frequency_cm-1": 742, "symmetry": "Ag", "relative_intensity": null, "raman_active": true, "kinetic_energy": "B 71%, O 29%", "motion": "bends BO₃ groups"}, {"frequency_cm-1": 986, "symmetry": "Au", "relative_intensity": 5, "raman_active": false, "kinetic_energy": "O 98%", "motion": "stretches B–O symmetrically"}, {"frequency_cm-1": 1012, "symmetry": "Ag", "relative_intensity": null, "raman_active": true, "kinetic_energy": "O 100%", "motion": "stretches B–O symmetrically"}, {"frequency_cm-1": 1174, "symmetry": "Au", "relative_intensity": 100, "raman_active": false, "kinetic_energy": "B 76%, O 24%", "motion": "stretches B–O antisymmetrically"}, {"frequency_cm-1": 1193, "symmetry": "Ag", "relative_intensity": null, "raman_active": true, "kinetic_energy": "B 75%, O 25%", "motion": "stretches B–O antisymmetrically"}, {"frequency_cm-1": 1256, "symmetry": "Au", "relative_intensity": 95, "raman_active": false, "kinetic_energy": "B 74%, O 25%", "motion": "stretches B–O antisymmetrically"}, {"frequency_cm-1": 1278, "symmetry": "Ag", "relative_intensity": null, "raman_active": true, "kinetic_energy": "B 72%, O 28%", "motion": "stretches B–O antisymmetrically"}]}, "structure": {"cell": {"a": 5.026, "b": 5.113, "c": 6.322, "alpha": 91.62, "beta": 111.6, "gamma": 119.34}, "sites": [["Ba", "1a", 0, 0, 0], ["Mo", "1g", 0, 0.5, 0.5], ["B", "2i", 0.462, 0.2264, 0.6999], ["O", "2i", 0.2284, 0.5505, 0.2912], ["O", "2i", 0.2457, 0.3155, 0.7012], ["O", "2i", 0.3977, 0.9395, 0.7209]], "relaxed_in": "r²SCAN+U (U = 2.7 eV on Mo)", "starting_structure": "a calculated one from the Alexandria database"}, "ground_state": {"method": "r²SCAN+U", "program": "dft", "energy_above_hull_meV_per_atom": 29, "magnetic_order": "antiferromagnetic"}, "notes_on_the_results": {"notes": ["The second strongest line, at 1256 cm⁻¹, is 95% as strong as the strongest, so a small error could make them change places.", "The Born charges, as means over directions and each element's atoms, are 2.82 for Ba, 4.92 for Mo, 2.54 for B and −2.14 for O. A line's dipole needn't follow from the mean Born charges, since their principal values run from 3.73 to 5.77 for Mo, from 0.53 to 3.61 for B and from −3.80 to −0.96 for O.", "The remaining notes are on the crystal's structure and ground state.", "The crystal's relaxation began in space group R-3 with 10 atoms in the primitive cell, and didn't keep that symmetry."]}, "run_times": {"this_property": ["r²SCAN+U finite-difference Γ-point phonons with their ground state (20 atoms, 80 k-points, spin-polarised): 16 min on 16 vCPUs (Intel Xeon).", "r²SCAN+U single point with Berry-phase polarisation, 31 runs (20 atoms, 120 k-points, spin-polarised): 8 to 88 s each on 16 vCPUs, summing to 30 min.", "HSE06 single point (20 atoms, 18 k-points, spin-polarised): 95 s on 16 vCPUs (AMD EPYC).", "HSE06 DFPT permittivity and Born charges with their ground state (20 atoms, 18 k-points, further k-points of its own for the field's response, spin-polarised): 6.1 min on 32 vCPUs (Intel Xeon).", "Together these used 16 vCPU-hours."]}}